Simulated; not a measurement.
{"what": "Modifying a surface, as before an etch: added O, on bare Nb(100)", "coverage": "24 O atoms in the cell, which is 27.6 per nm², or 3 for each (1×1) cell of the unreconstructed face", "series": "The coverage changes, through 1, 2, 4, 6, 8, 12, 16 and 24 in the cell.", "method": "Plane-wave PAW DFT in our DFT code, with a smooth cutoff centred on 570 eV, a shifted 4×4 mesh, a dipole correction, and Gaussian smearing of 0.2 eV, extrapolated to zero. Slabs and gases were relaxed in r²SCAN+rVV10. RPBE and rev-vdW-DF2 are single points on the r²SCAN+rVV10 structures and lattice, and of those only rev-vdW-DF2 has dispersion. The cell keeps the untreated lattice, so a modified layer can be strained. Energies have no zero-point, thermal or spin–orbit terms, and none is a barrier. Each slab's energy had a search for lower electronic states, spin-polarised ones included. Each gas is the lowest of a few shapes, in each functional's own lowest spin, which needn't be the measured ground state.", "starting_surface": "Nb₅₆, over 86.8 Å². The slab was cut from the bulk crystal, with 7 atomic layers. The lowest 2 are held at the bulk's places.", "search": "Basin hopping with short anneals, on the learned potentials PET-MAD-XS and PET-MAD-S (1.6), which have no spin, tried 24,064 structures, with the added atoms on the surface, in its bonds and beneath it. From the lowest, 200 more were tried on another learned potential. The surface's own atoms could move, but none was added or lost. A structure didn't count if a molecule had come off, if two like added atoms had bonded, if one lay among the held atoms, or if it stood over 6 Å above the starting top. DFT calculated 10 of them and relaxed 6, with PET-MAD-S choosing the optimiser's steps. 8 others went uncalculated, for want of time. The lowest in this cell needn't be the real surface's form, nor one that it can reach.", "known_errors": "This kind's check against measurements passed for structures, and missed for energies and levels. In r²SCAN+rVV10, 25 bond lengths of adatoms on metals, Si and Ge were off by a mean 1.3% (0.03 Å), and the commonest site was right in all 30 layers, though for I on Ni(100) the lowest structure was a rebuilt one, and not the measured overlayer. It overbound H, O, Cl and I on metals by a mean 12% of the bond to the free atom (0.41 eV in 14 cases, against a mark of 8%), and by 28% in the four with a halogen. On those 14, rev-vdW-DF2 erred by 12% and RPBE by 5%. They take the lowest calculated coverage, which can be below the measured one. In r²SCAN+rVV10, eight changes of a work function, ionisation energy or electron affinity were off by a mean 38% (0.51 eV, against a mark of 25%), and 11 of 12 measured signs were right. The largest error was 87% (2.6 eV), for O on diamond, where the search found a rebuilt layer that the real surface needn't have. Against nine measured enthalpies of reactions among main-group gases, the bare electronic energies were off by a mean 2% (0.16 eV) in r²SCAN+rVV10, 8% in RPBE, 5% in rev-vdW-DF2 and 2% in HSE06. Against four of tungsten's fluorides, which also lack spin–orbit coupling, r²SCAN+rVV10 overbound by a mean 7% (0.9 eV). Removal energies haven't been checked against measurements, and aren't etch rates. They can jump by several eV between coverages, with how well the hole heals. Of about 1,600 whose remaining atoms another calculation also reached, a fifth were over 10% lower with the rest in its lowest known form. RPBE's removal energies can be far below the others'. In one test each on Si, TiN and HfO₂, relaxing the slabs in RPBE at its own volume raised them by 1, 5 and 19% (up to 0.65 eV), which closed under a fifth of that difference. A second search, twice as hard and from another seed, ended over 0.05 eV a cell above or below the first in 3 of 78 plain overlayers, and in 33 of 76 rebuilt layers. Those 33 differed by a median 3% of the mean reaction energy (0.04 eV), and four by over 10%. On the same structures and one k-point, VASP differed from our DFT code by a mean 0.7% in both 173 reaction energies (0.01 eV) and 100 removal energies (0.03 eV). Lower structures can still have been missed. A rebuilt layer's shift of levels depends on the structure that its search ended in, which all the methods share. In 76 such layers a second search moved it by a mean 22% (0.24 eV) in r²SCAN+rVV10, and by up to 2 eV, with a change of sign. It moved 78 plain overlayers' shifts by a mean 4%, and seven of those by 0.05 to 0.5 eV.", "doubts": ["Some of these results are doubtful; see the notes after them."], "lowest_structure_in_r²SCAN+rVV10": "Back bonds broken in the cell: 21. Added atoms that lie beneath a neighbour: 6. Atoms other than H, N, O, S and halogens that lie over 1.2 Å from the starting places that they best match: 5 Nb (up to 3.6 Å; 4 lifted by over 1.5 Å, and at most 3.1). New bonds among the surface's own atoms: 2 Nb–Nb.", "reaction_energies_eV (negative is downhill)": [{"reaction": "1/2 O₂(g) → O(surface)", "mean_from_the_starting_surface": {"r²SCAN+rVV10": -4.55, "RPBE": -3.85, "rev-vdW-DF2": -4.34}, "methods_on_its_sign": "they agree", "mean_from_16_to_24_in_the_cell": {"r²SCAN+rVV10": -3.98, "RPBE": -3.53, "rev-vdW-DF2": -3.83}}, {"reaction": "O(g) → O(surface)", "mean_from_the_starting_surface": {"r²SCAN+rVV10": -7.38, "RPBE": -6.75, "rev-vdW-DF2": -7.42}, "methods_on_its_sign": "they agree"}, {"reaction": "H₂O(g) → O(surface) + H₂(g)", "mean_from_the_starting_surface": {"r²SCAN+rVV10": -2.07, "RPBE": -1.49, "rev-vdW-DF2": -1.91}, "methods_on_its_sign": "they agree"}], "taking_off_an_atom": {"about": "The energy to take one atom of the surface into the gas, alone or with ligands from within 5 Å. PET-MAD-S ranked up to 12 unlike atoms that have enough within that reach, mostly with only their own and the nearest others, and DFT relaxed what the easiest of those left behind. That had no further search, so each value is an upper bound on its reaction's energy in this cell. A lone atom was taken from a modified site. Bonds and moves are net changes, since a like atom can drop into the hole. Only these products were tried.", "from_this_surface": [{"leaves_as": "NbO(g)", "its_unpaired_electrons_in_r²SCAN+rVV10": 3, "energy_eV": {"r²SCAN+rVV10": 6.65, "RPBE": 4.61, "rev-vdW-DF2": 6.4}, "methods_on_the_sign": "they agree", "bonds_cut": {"Nb–O": 4}, "its_ligands": "It had 1 of its 1 ligand already.", "atoms_tried": 8, "largest_move_of_the_rest_Å": 0.74, "doubts": ["Some of these results are doubtful; see the notes after them."], "notes_on_the_results": {"doubts": ["It's magnetic in r²SCAN+rVV10 (2.9 μB over all atoms) but hardly or not at all in RPBE, so that may be r²SCAN's known excess of magnetism."]}}, {"leaves_as": "NbO₂(g)", "its_unpaired_electrons_in_r²SCAN+rVV10": 1, "energy_eV": {"r²SCAN+rVV10": 6.67, "RPBE": 4.53, "rev-vdW-DF2": 6.06}, "methods_on_the_sign": "they agree", "bonds_cut": {"Nb–Nb": 1, "Nb–O": 6}, "net_bonds_gained_by_the_rest": {"Nb–Nb": -1}, "its_ligands": "It had 2 of its 2 ligands, but by the net change it left 1 of those behind, and took 1 from other atoms.", "atoms_tried": 8, "largest_move_of_the_rest_Å": 1.28, "doubts": ["Some of these results are doubtful; see the notes after them."], "notes_on_the_results": {"doubts": ["It's magnetic in r²SCAN+rVV10 (3.1 μB over all atoms) but hardly or not at all in RPBE, so that may be r²SCAN's known excess of magnetism."]}}], "from_the_starting_surface": [{"leaves_as": "Nb(g)", "its_unpaired_electrons_in_r²SCAN+rVV10": 5, "energy_eV": {"r²SCAN+rVV10": 7.13, "RPBE": 6.56, "rev-vdW-DF2": 7.65}, "methods_on_the_sign": "they agree", "bonds_cut": {"Nb–Nb": 4}, "atoms_tried": 3, "largest_move_of_the_rest_Å": 0.21, "doubts": ["Some of these results are doubtful; see the notes after them."], "notes_on_the_results": {"doubts": ["It's magnetic in r²SCAN+rVV10 (2.5 μB over all atoms) but hardly or not at all in RPBE, so that may be r²SCAN's known excess of magnetism."]}}]}, "the_modified_layer": {"about": "All in r²SCAN+rVV10, as means over each group. For the surface's own atoms, two numbers are the values before and after the modification. Bonds are judged by distance. A back bond joins two of the starting surface's atoms, other than H and terminal groups, and counts as broken once it's 25% longer or another atom has gone into it. ICOHP (more negative for a stronger covalent bond, and not a bond energy) and the bond order ICOBI come from our DFT code's own, still provisional projection, and compare only between bonds of the same elements. Bader's charges are left out where their basins are in doubt. Löwdin's depend on the projection, and show only trends.", "added_atoms": [{"atoms": "7 O, bonded to 2 Nb", "height_over_those_Å": 0.67, "Bader_charge_e": -1.11, "Löwdin_charge_e": -0.63, "O–Nb": {"length_Å": 1.961, "range_Å": [1.76, 2.33], "ICOHP_eV": -6.27, "ICOBI": 0.91}}, {"atoms": "4 O, bonded to 3 Nb", "height_over_those_Å": 0.7, "Bader_charge_e": -1.22, "Löwdin_charge_e": -0.65, "O–Nb": {"length_Å": 2.038, "range_Å": [1.95, 2.12], "ICOHP_eV": -4.51, "ICOBI": 0.59}}, {"atoms": "3 O, bonded to 4 Nb", "height_over_those_Å": 0.6, "Bader_charge_e": -1.3, "Löwdin_charge_e": -0.67, "O–Nb": {"length_Å": 2.121, "range_Å": [1.97, 2.3], "ICOHP_eV": -3.61, "ICOBI": 0.45}}, {"atoms": "3 O, bonded to 5 Nb", "height_over_those_Å": 0.72, "Bader_charge_e": -1.34, "Löwdin_charge_e": -0.72, "O–Nb": {"length_Å": 2.255, "range_Å": [2.07, 2.47], "ICOHP_eV": -2.51, "ICOBI": 0.32}}, {"atoms": "3 O, bonded to 3 Nb, with at least one of those over 0.6 Å above it", "height_over_those_Å": 0.26, "Bader_charge_e": -1.22, "Löwdin_charge_e": -0.66, "O–Nb": {"length_Å": 2.027, "range_Å": [1.89, 2.1], "ICOHP_eV": -4.65, "ICOBI": 0.6}}, {"atoms": "2 O, bonded to 6 Nb, with at least one of those over 0.6 Å above it", "height_over_those_Å": 0.0, "Bader_charge_e": -1.39, "Löwdin_charge_e": -0.61, "O–Nb": {"length_Å": 2.206, "range_Å": [2.02, 2.32], "ICOHP_eV": -2.62, "ICOBI": 0.31}}, {"atoms": "1 O, bonded to 4 Nb, with at least one of those over 0.6 Å above it", "height_over_those_Å": 0.4, "Bader_charge_e": -1.31, "Löwdin_charge_e": -0.76, "O–Nb": {"length_Å": 2.201, "range_Å": [2.09, 2.33], "ICOHP_eV": -3.16, "ICOBI": 0.42}}, {"atoms": "1 O, bonded to 1 Nb", "height_over_those_Å": 1.06, "Bader_charge_e": -0.88, "Löwdin_charge_e": -0.46, "O–Nb": {"length_Å": 1.697, "ICOHP_eV": -11.92, "ICOBI": 2.01}}], "lowest_and_highest_added_atom_over_the_starting_top_Å": [-4.66, 4.15], "mean_distance_to_the_nearest_like_added_atom_Å": {"O": 2.81}, "the_surface's_atoms": [{"atoms": "16 Nb, bonded to 1 O of the added atoms", "rise_Å": 0.1, "Bader_charge_e": [0.04, 0.24], "change_of_Löwdin_charge_e": 0.11, "back_bonds_an_atom": {"before": 8.2, "kept": 8.0, "broken": 0.2, "new": {"Nb": 0.1}}, "kept_back_bonds": {"to": "Nb", "length_Å": [2.863, 2.911], "ICOHP_eV": [-1.82, -1.67], "ICOBI": [0.444, 0.421]}}, {"atoms": "3 Nb, bonded to 2 O of the added atoms", "rise_Å": 0.21, "Bader_charge_e": [0.04, 0.53], "change_of_Löwdin_charge_e": 0.3, "back_bonds_an_atom": {"before": 8.3, "kept": 7.0, "broken": 1.3, "new": {"Nb": 0.7}}, "kept_back_bonds": {"to": "Nb", "length_Å": [2.829, 2.937], "ICOHP_eV": [-1.91, -1.56], "ICOBI": [0.483, 0.419]}}, {"atoms": "4 Nb, bonded to 3 O of the added atoms", "rise_Å": 0.27, "Bader_charge_e": [0.01, 0.89], "change_of_Löwdin_charge_e": 0.54, "back_bonds_an_atom": {"before": 8.0, "kept": 6.0, "broken": 2.0, "new": {"Nb": 1.5}}, "kept_back_bonds": {"to": "Nb", "length_Å": [2.815, 2.938], "ICOHP_eV": [-1.95, -1.49], "ICOBI": [0.501, 0.403]}}, {"atoms": "4 Nb, bonded to 4 O of the added atoms", "rise_Å": 0.57, "Bader_charge_e": [-0.04, 1.46], "change_of_Löwdin_charge_e": 0.87, "back_bonds_an_atom": {"before": 6.5, "kept": 4.5, "broken": 2.0}, "kept_back_bonds": {"to": "Nb", "length_Å": [2.81, 2.961], "ICOHP_eV": [-2.0, -1.43], "ICOBI": [0.543, 0.412]}}, {"atoms": "1 lifted Nb, bonded to 4 O of the added atoms", "rise_Å": 1.52, "Bader_charge_e": [-0.1, 2.62], "change_of_Löwdin_charge_e": 1.52, "back_bonds_an_atom": {"before": 5.0, "kept": 2.0, "broken": 3.0}, "kept_back_bonds": {"to": "Nb", "length_Å": [2.742, 3.224], "ICOHP_eV": [-2.3, -0.34], "ICOBI": [0.662, 0.08]}}, {"atoms": "2 Nb, bonded to 5 O of the added atoms", "rise_Å": 0.59, "Bader_charge_e": [-0.1, 1.7], "change_of_Löwdin_charge_e": 0.98, "back_bonds_an_atom": {"before": 4.0, "kept": 4.0, "new": {"Nb": 0.5}}, "kept_back_bonds": {"to": "Nb", "length_Å": [2.745, 2.974], "ICOHP_eV": [-2.28, -1.31], "ICOBI": [0.658, 0.387]}}, {"atoms": "3 lifted Nb, bonded to 5 O of the added atoms", "rise_Å": 2.82, "Bader_charge_e": [-0.1, 2.73], "change_of_Löwdin_charge_e": 1.61, "back_bonds_an_atom": {"before": 5.0, "kept": 0.0, "broken": 5.0, "new": {"Nb": 1.0}}}], "broken_back_bonds_in_the_cell": 21, "the_cell's_net_and_summed_absolute_moments_μB": {"before": [0.0, 4.4], "after": [0.59, 3.1], "note": "2.7 of that last sum lies on the held atoms at the slab's back, and not in the modified layer."}}, "levels_eV": {"work_function_before_and_after": {"r²SCAN+rVV10": [3.66, 4.85], "RPBE": [3.42, 4.66], "rev-vdW-DF2": [3.86, 5.06]}, "its_change": {"r²SCAN+rVV10": 1.19, "RPBE": 1.24, "rev-vdW-DF2": 1.2}}, "other_structures": {"others_that_r²SCAN+rVV10_relaxed_to_within_0.01_to_0.2_eV_a_cell": 2}, "structure": {"about": "Relaxed in r²SCAN+rVV10, in Cartesian Å, and without its 16 deepest atoms.", "cell": [[9.317, 0.0, 0.0], [0.0, 9.317, 0.0], [0.0, 0.0, 29.0]], "added": ["O 6.76 3.17 15.86", "O 5.46 0.19 15.54", "O 8.05 0.67 15.12", "O 2.24 0.14 14.86", "O 0.07 7.52 14.52", "O 4.57 2.09 14.32", "O 0.58 2.29 14.25", "O 2.45 4.71 14.07", "O 4.25 7.48 13.97", "O 6.80 2.61 12.86", "O 4.87 4.51 12.68", "O 9.08 4.77 12.64", "O 1.84 6.80 12.58", "O 9.28 9.13 12.57", "O 7.21 6.70 12.53", "O 4.65 0.39 12.51", "O 2.68 2.48 12.46", "O 2.18 4.56 10.87", "O 9.23 2.37 10.82", "O 7.08 0.04 10.81", "O 1.83 0.53 10.75", "O 3.50 8.15 10.22", "O 9.31 6.98 7.05", "O 4.67 2.34 7.05"], "others": ["Nb 6.53 1.86 14.80", "Nb 0.32 9.29 14.42", "Nb 4.08 0.10 14.37", "Nb 1.28 3.54 13.23", "Nb 3.57 6.03 13.07", "Nb 9.19 7.05 12.35", "Nb 4.70 2.46 12.24", "Nb 6.97 4.70 12.23", "Nb 7.08 2.38 10.56", "Nb 2.24 6.67 10.56", "Nb 5.03 0.07 10.51", "Nb 4.61 4.74 10.49", "Nb 9.23 0.07 10.49", "Nb 9.23 4.58 10.47", "Nb 6.97 7.08 10.46", "Nb 2.27 2.42 10.40", "Nb 9.31 7.01 9.07", "Nb 4.65 2.32 9.07", "Nb 6.94 4.69 8.80", "Nb 2.38 9.27 8.80", "Nb 4.63 7.03 8.76", "Nb 2.32 4.64 8.62", "Nb 9.29 2.33 8.60", "Nb 7.04 0.03 8.59", "Nb 0.01 9.28 7.07", "Nb 2.37 2.33 7.07", "Nb 4.69 4.63 7.06", "Nb 7.01 6.96 7.06", "Nb 9.28 4.68 7.06", "Nb 6.96 2.37 7.05", "Nb 2.29 6.96 7.03", "Nb 4.69 0.03 7.03", "Nb 4.66 6.99 5.35", "Nb 0.00 2.33 5.33", "Nb 2.33 9.32 5.31", "Nb 6.99 4.66 5.30", "Nb 2.33 4.65 5.27", "Nb 7.00 0.00 5.27", "Nb 9.31 6.99 5.03", "Nb 4.66 2.33 5.03"]}, "notes_on_the_results": {"doubts": ["It's magnetic in r²SCAN+rVV10 (3.1 μB over all atoms) but hardly or not at all in RPBE, so that may be r²SCAN's known excess of magnetism.", "Of the starting surface: It's magnetic in r²SCAN+rVV10 (4.4 μB over all atoms) but hardly or not at all in RPBE, so that may be r²SCAN's known excess of magnetism."]}, "run_times": ["r²SCAN+rVV10 relaxation of the starting surface in our DFT code, with other functionals' single points (56 atoms): 2,202 s on 32 vCPUs (AMD EPYC).", "r²SCAN+rVV10 relaxations of a gas in our DFT code, with other functionals' single points, 7 runs (1 to 3 atoms): 29 to 1,162 s each on 8 vCPUs (AMD EPYC, AMD EPYC 9755, Intel Xeon).", "relaxations with the treatment undone, on the learned potential PET-MAD-S (1.6): 39 s on 32 vCPUs (AMD EPYC 9755).", "r²SCAN+rVV10 relaxations of the surfaces that products leave behind, in our DFT code, with other functionals' single points, 2 runs (55 to 78 atoms): 3,825 to 6,233 s each on 32 vCPUs (AMD EPYC 9755, Intel Xeon 6975P-C).", "basin hopping on the learned potentials PET-MAD-XS and PET-MAD-S (1.6), 2 runs (80 atoms): 2,308 to 4,172 s each on 16 vCPUs (AMD EPYC).", "random changes to structures, with no calculation: 6 s on 4 vCPUs (AMD EPYC).", "relaxations with a learned potential, and not DFT (80 atoms): 43 s on one shared H100.", "r²SCAN+rVV10 relaxations of a coverage's candidates in our DFT code, with other functionals' single points (80 atoms): 19,296 s on 32 vCPUs (AMD EPYC 9755).", "r²SCAN+rVV10 relaxations of the surfaces that products leave behind, in our DFT code, with other functionals' single points (77 atoms): 4,475 s on 60 vCPUs (AMD EPYC)."]}